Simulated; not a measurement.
{"formula": "Nb4Rh5As5", "space_group": "I-4", "property": "orbital make-up of the electronic states", "method": {"name": "r²SCAN, with Löwdin's projections of the states", "program": "our DFT code", "known_error": "In our tests on 61 crystals, our DFT code and VASP agreed within 0.05 eV on a centre and 1 point on a share nine times in ten, but another choice of orbitals often changes a share by 10 to 60% of itself, and typically moves a centre by 0.1 eV, or by 0.3 for an early metal's d and 0.7 for a metal's p."}, "notes": ["Our DFT code projects the states on free atoms' orbitals, made orthogonal by Löwdin's method, and our own script averages over energy, so counts and shares are approximate.", "A shell's centre is the mean energy of the middle 80% of its filled states, over all its element's atoms, and its marks are the means around their 10% and 90% points. Its count includes its share of the bonds, so a formally empty shell has one too.", "Energies are from the valence-band top, and states are counted down to −12 eV, or −17 for Nb 4d, As 4s and As 4p. A shell may have gaps between its marks, so its centre is a mean and needn't be a level. Weight in a distant band can pull a mark far out, and the centre too.", "The shares of the highest filled and the lowest empty state are means over any states that are degenerate with them. Those within 0.3 eV can differ, since a flatter band nearby can outweigh that state.", "The rest of the states lies in shells that aren't named, such as most elements' outer s, or in no orbital, as between the atoms. Most metals' empty p shells aren't projected on, so their neighbours' counts and shares take in part of that weight."], "structure": {"cell": {"a": 9.31, "c": 5.96}, "sites": [["Nb", "8g", 0.0991, 0.2008, 0.2519], ["Rh", "2a", 0, 0, 0], ["Rh", "8g", 0.1063, 0.7108, 0.4863], ["As", "2c", 0, 0.5, 0.25], ["As", "8g", 0.0935, 0.2102, 0.7534]], "relaxed_in": "r²SCAN", "starting_structure": "a calculated one from the Open Quantum Materials Database"}, "values": {"filled_shells": {"Nb 4d": {"electrons_per_atom": 4.0, "centre_eV": -2.47, "lower_mark_eV": -5.8, "upper_mark_eV": -0.4}, "Rh 4d": {"electrons_per_atom": 8.2, "centre_eV": -3.02, "lower_mark_eV": -4.9, "upper_mark_eV": -1.1}, "As 4s": {"electrons_per_atom": 1.6, "centre_eV": -11.3, "lower_mark_eV": -11.7, "upper_mark_eV": -6.9}, "As 4p": {"electrons_per_atom": 3.6, "centre_eV": -3.34, "lower_mark_eV": -5.3, "upper_mark_eV": -0.6}}, "shares_within_0.3_eV_of_the_valence_band_top_percent": {"Rh 4d": 37, "Nb 4d": 31, "As 4p": 26, "As 4s": 1, "the rest": 5}, "shares_within_0.3_eV_of_the_conduction_band_bottom_percent": {"Nb 4d": 81, "Rh 4d": 7, "As 4p": 6, "As 4s": 3, "the rest": 3}, "shares_of_the_highest_filled_state_percent": {"Rh 4d": 39, "Nb 4d": 29, "As 4p": 26, "the rest": 6}, "shares_of_the_lowest_empty_state_percent": {"Nb 4d": 87, "Rh 4d": 4, "As 4s": 3, "As 4p": 3, "the rest": 3}}, "ground_state": {"method": "r²SCAN", "program": "our DFT code", "energy_above_hull_meV_per_atom": 17, "magnetic_order": "none"}, "notes_on_the_results": {"notes": ["The remaining notes are on the crystal's structure and ground state.", "At its size, the gap in r²SCAN is typically 20 to 40% too narrow, by our tests, and can be under half the real one."]}, "run_times": {"this_property": ["Our DFT code, r²SCAN single point with density of states (14 atoms, 5×5×5 k-mesh, 11×11×11 k-mesh for the density of states): 61 s on 16 vCPUs (AMD EPYC)."]}}